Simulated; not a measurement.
{"formula": "Ti2CoNiPt2Al2", "space_group": "P-4m2", "property": "Bader charges", "method": {"name": "r²SCAN, with Bader's analysis of the density", "program": "our DFT code", "known_error": "In our tests on over 100 crystals, our DFT code's and VASP's mean charges of an element differed by 0.01 e in the median, and by about 0.3 e at most, in perchlorates, where our DFT code's match a calculation with all the electrons."}, "notes": ["Sites are numbered by element in the order of the structure's list, and are given only where an element's atoms differ by 0.05 e or more.", "A Bader charge is not an oxidation state: in a salt it's usually smaller, and in an alloy it also counts how the atoms share the space.", "Our own script averages the atoms' charges, and gives any maximum of the density on a bond between two like atoms of a non-metal or metalloid to those atoms.", "Electrons between the atoms, as in an electride, count as an atom's unless the density has a maximum there.", "The values leave out spin–orbit coupling.", "The remaining notes are on the crystal's structure and ground state.", "r²SCAN can give a metal moments that are too large, or that the real one lacks, and can choose the wrong order."], "caution": "The crystal's structure or ground state is in some doubt; see the notes after the results.", "structure": {"cell": {"a": 4.311, "c": 5.994}, "sites": [["Ti", "2g", 0, 0.5, 0.2524], ["Co", "1a", 0, 0, 0], ["Ni", "1c", 0.5, 0.5, 0.5], ["Pt", "1b", 0.5, 0.5, 0], ["Pt", "1d", 0, 0, 0.5], ["Al", "2g", 0, 0.5, 0.75]], "relaxed_in": "r²SCAN", "starting_structure": "a calculated one from the Open Quantum Materials Database"}, "values": {"mean_charges_e": {"Ti": 1.52, "Co": -0.58, "Ni": -0.77, "Pt": -2.68, "Al": 1.84}, "charges_of_unlike_sites_e": {"Pt1": -2.7, "Pt2": -2.65}, "mean_basin_volumes_Å3": {"Ti": 9.2, "Co": 14.7, "Ni": 14.8, "Pt": 25.5, "Al": 6.3}}, "ground_state": {"method": "r²SCAN", "program": "our DFT code", "energy_above_hull_meV_per_atom": 0, "magnetic_order": "antiferromagnetic", "kind_of_order_is_decided_in_this_method": false}, "notes_on_the_results": {"notes": ["The remaining notes are on the crystal's structure and ground state.", "The magnetic order is undecided, since the lowest states are too close to rank with confidence."]}, "run_times": {"this_property": ["Our DFT code, r²SCAN single point with Bader charges (16 atoms, 384 k-points, spin-polarised): 49 s on 16 vCPUs (AMD EPYC)."]}}